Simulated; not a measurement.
{"property": "core-level binding energies and their shifts (XPS)", "surface": "hydroxylated wurtzite ZnO(0001), with 5.6 bridging OH per nm²", "species": "Hacac (acetylacetone (enol)), adsorbed whole. 1 of its C is bonded to 1 O of the surface; 1 of its C is bonded to 1 Zn of the surface; 1 of its O is bonded to 1 Zn of the surface. It accepts 1 hydrogen bond. Within the slab 5 Zn–O and 1 O–H bonds opened and 1 O–H bond formed.", "structure_from": "r²SCAN+rVV10 in our DFT code relaxed it, after a search with a learned potential. It's the lowest structure found in which the adsorbate stays whole, but the search also met a lower product of a reaction. In that functional it lies at -1.47 eV from the clean slab and the free adsorbate.", "series": ["Core levels after adsorption of Hacac on hydroxylated (0001) faces of semiconductors, changing the compound", "Core levels after adsorption of Hacac on hydroxylated crystalline oxides, changing the oxide"], "slab": "The slab was cut from the bulk crystal, with 4 bilayers, of which the lowest 2 are held. It has one OH for every two top Zn, at places that were sought with the learned potential PET-MAD and ranked in r²SCAN+rVV10. Its back has H on half of the O, which fills its bands. Here its cell has 20 H, 56 O, 48 Zn and 5 C in all, on 1.08 nm², which makes 0.92 of the added species per nm². The slab is undoped, so the field of the crystal's spontaneous polarisation isn't screened by carriers.", "definition": "A binding energy is the energy that takes one electron out of that atom's core shell, with the other electrons relaxed and the nuclei held, as in the main line of an X-ray photoelectron spectrum (XPS). It counts from the clean face's vacuum level, with the substrate's own lines held where they are on the clean face, as spectra are aligned in practice. A measured spectrum counts from the sample's Fermi level, and so lies several eV lower, so it's the distances between the lines here, the substrate's included, that compare with one. A shift is this line less the other, so that a positive one is a higher binding energy. Its initial-state part is the change in the depth of the shell's Kohn–Sham level without a hole, and its final-state part is the rest, which is negative where the hole is better screened. Satellites, multiplets and vibrations are left out.", "method": "Plane-wave PAW DFT in VASP 6.6.1, in r²SCAN, HSE06 and PBEsol, all on that one structure, with a cutoff of 450 eV, real-space projectors, Gaussian smearing of 0.05 eV, the Γ point, and the Coulomb kernel cut off across the vacuum. The PAW files are H, O, Zn and C. Each energy is the difference of two self-consistent total energies, with and without the hole (ΔSCF). The hole is spherical and has no spin, and the rest of the core is frozen. The runs have no spin. The electron leaves the slab. Our own classical correction turns the thin slab, with a hole in every cell, into a thick solid with one hole. It treats the hole as a charge in a layered dielectric (after Komsa and Pasquarello, Phys. Rev. Lett. 110, 095505, 2013), whose permittivity is the slab's own answer to a field in r²SCAN. With a hole the bands' fillings are held, with few or no empty bands, so VASP's warnings of too few bands and of their order are expected. The energy is minimised until a step gains under 3 meV, or for at most 16 steps (twice, if those still gain over 30), in PBEsol from the ground state's orbitals, and then in each other functional from the last one's. That aims at the state which grows out of the ground state, though where the hole pulls an empty level down, electrons can drift into it. Charges are Bader's, from critic2, and count the hole's own. They're only a rough guide to a shift, since a hole makes its atom's basin swell, and the border between two atoms of one element moves easily. So a species' gain of Bader electrons overstates what the hole draws from the slab, most of all where its atom is bonded to the surface. A bond here is a distance within about 0.4 Å of the sum of two covalent radii.", "scale": "The calculation gives only differences, so each functional is made to match one measured line of each element, which no shift depends on: O 1s at 539.9 eV in H2O gas (as given by Ozaki et al., 2016); C 1s at 290.84 eV in CH4 gas (as given by Wang and Chong, 2025); Zn 2p3/2 at 1021.8 eV from the Fermi level in zinc (as given by the X-Ray Data Booklet), with HSE06 made to match r²SCAN on ZnMe2 gas instead. ", "known_errors": "Our lab check was on OH, water and small molecules on oxides, half of them on TiO₂. r²SCAN missed 14 measured shifts between two lines of one element in one sample by 0.30 eV on average, or 11% of their mean size (HSE06 by 0.31 eV and PBEsol by 0.29 eV), and by 1.1 at most, and had the right sign in 14 of the 14 of 0.2 eV or more. It missed 4 distances between lines of unlike elements by 0.34 eV on average, or 0.16% (HSE06 by 0.26 eV and PBEsol by 0.53 eV), and by 0.5 at most. That met our own marks. The scale of Zn is set in a metallic crystal, and carries over to other materials less well. On such scales r²SCAN's binding energies of gases were off from measurements by -0.1 to +0.1 eV for Sn, -1.2 to -0.3 eV for Ti, -1.1 to -0.3 eV for Cr, +0.3 to +0.4 eV for Fe and +0.2 to +0.9 eV for Co (at most 0.3%), and no other element was tested. A distance between such a line and another element's has that error too, and shifts between like compounds should be surer. On the molecules by which we chose the PAW files, r²SCAN's shifts differed on average from those of all-electron PySCF, whose whole core relaxes, by 0.03 eV for O (2%; 8 molecules; 0.05 eV in the final-state part alone), 0.05 eV for C (1%; 10 molecules; 0.03 eV in the final-state part alone) and 0.14 eV for Zn (6%; 3 molecules; 0.29 eV in the final-state part alone). In tests on a few insulators and semiconductors, a line moved by 0.03 eV on average and 0.16 at most with the holes twice as far apart, at the same coverage (21 holes, in PBEsol); by 0.03 eV on average and 0.10 at most with a thicker slab (9 holes, in PBEsol); by 0.01 eV on average and 0.08 at most with a finer k-mesh (15 holes, in PBEsol); by 0.03 eV on average and 0.13 at most with a cutoff of 600 eV and exact projectors (9 holes, in r²SCAN). Between our thin slabs of one compound, the distance of the substrate's own lines from each other varies by up to about 0.4 eV (0.7 in SrTiO₃). No shift of a surface species from a free molecule was checked against measurements, and such a one also has the error of the face's vacuum level. The lines are for this coverage, and include the field of the species in the other cells. In three PBEsol tests outside metals, a quarter of the coverage moved a line by 0.14 to 0.37 eV, or 14 to 27% of the species' change to the vacuum level. A line also depends on its structure: bonds 0.02 Å shorter moved one molecule's Hf 4f by 0.22 eV.", "not_calculated": "The lines of 2 further sorts of atom in or beside the species.", "substrate": {"about": "Its own lines are of a hole on one atom near the clean slab's middle, which is only 5 Å under its outermost atoms, moved by their initial-state shifts to the mean of that element's atoms there.", "doubt": "This polar slab has a field of its own, which tilted the inner levels by about 0.14 eV a bilayer in a PBEsol test of one ending. That lowers the top's lines against the substrate's own by roughly 0.2 eV, which isn't taken out, and can be most of a shift.", "binding_energy_eV": {"Zn 2p3/2": {"r²SCAN": 1024.07, "HSE06": 1024.06, "PBEsol": 1024.09}, "O 1s": {"r²SCAN": 533.28, "HSE06": 533.11, "PBEsol": 533.52}}, "standard_deviation_of_those_atoms'_levels_in_r²SCAN_eV": {"Zn": 0.13, "O": 0.07}, "electronic_permittivity_in_the_slab's_middle_in_r²SCAN": 4.6, "change_of_the_vacuum_level_from_the_clean_face's_in_r²SCAN_eV": 0.94}, "lines": [{"line": "O 1s", "atom": "O1", "which_is": "O in Hacac, bonded to H and C, and to Zn of the surface", "atoms_like_it_with_itself": 1, "bond_lengths_ang": {"H": [1.01], "C": [1.49], "surface Zn": [2.08]}, "hydrogen_bonds": ["accepted from O, 1.98 Å from the H", "donated to O, 1.60 Å from the H"], "height_over_the_clean_face's_outermost_heavy_atom_ang": 0.6, "binding_energy_eV": {"r²SCAN": 535.53, "HSE06": 535.5, "PBEsol": 535.61}, "shifts": [{"from": "the substrate's own line", "eV": {"r²SCAN": 2.26, "HSE06": 2.39, "PBEsol": 2.09}, "initial-state_part_in_r²SCAN_eV": 1.16, "final-state_part_in_r²SCAN_eV": 1.1}, {"from": "free Hacac's O bonded to H and C", "eV": {"r²SCAN": -3.16, "HSE06": -3.16, "PBEsol": -3.11}, "initial-state_part_in_r²SCAN_eV": -1.56, "final-state_part_in_r²SCAN_eV": -1.6}], "in_r²SCAN": {"bader_charge_without_and_with_the_hole_e": [-1.22, -0.77], "species'_gain_of_bader_electrons_with_the_hole": 0.28, "correction_for_the_hole's_images_already_included_eV": 3.13}}, {"line": "C 1s", "atom": "C2", "which_is": "C in Hacac, bonded to H and 2 C, and to Zn of the surface", "atoms_like_it_with_itself": 1, "bond_lengths_ang": {"H": [1.09], "C": [1.42, 1.54], "surface Zn": [2.13]}, "height_over_the_clean_face's_outermost_heavy_atom_ang": 0.9, "binding_energy_eV": {"r²SCAN": 287.24, "HSE06": 287.26, "PBEsol": 287.4}, "shifts": [{"from": "free Hacac's C bonded to H and 2 C", "eV": {"r²SCAN": -2.9, "HSE06": -2.9, "PBEsol": -2.84}, "initial-state_part_in_r²SCAN_eV": -1.31, "final-state_part_in_r²SCAN_eV": -1.59}], "in_r²SCAN": {"bader_charge_without_and_with_the_hole_e": [-0.18, -1.19], "species'_gain_of_bader_electrons_with_the_hole": 0.33, "correction_for_the_hole's_images_already_included_eV": 3.17}}, {"line": "C 1s", "atom": "C3", "which_is": "C in Hacac, bonded to O and 2 C, and to O of the surface", "atoms_like_it_with_itself": 1, "bond_lengths_ang": {"O": [1.49], "C": [1.53, 1.54], "surface O": [1.36]}, "height_over_the_clean_face's_outermost_heavy_atom_ang": 1.2, "binding_energy_eV": {"r²SCAN": 291.03, "HSE06": 291.14, "PBEsol": 291.06}, "shifts": [{"from": "free Hacac's C bonded to O and 2 C (the one at 292.87 eV in r²SCAN, 1.31, 1.38 and 1.49 Å from its heavy neighbours)", "eV": {"r²SCAN": -1.84, "HSE06": -1.87, "PBEsol": -1.81}, "initial-state_part_in_r²SCAN_eV": -0.65, "final-state_part_in_r²SCAN_eV": -1.19}], "in_r²SCAN": {"bader_charge_without_and_with_the_hole_e": [1.09, -0.02], "species'_gain_of_bader_electrons_with_the_hole": 0.77, "correction_for_the_hole's_images_already_included_eV": 3.22}}, {"line": "O 1s", "atom": "O4", "which_is": "O in Hacac, bonded to C", "atoms_like_it_with_itself": 1, "bond_lengths_ang": {"C": [1.28]}, "hydrogen_bonds": ["accepted from O, 1.60 Å from the H"], "height_over_the_clean_face's_outermost_heavy_atom_ang": 1.0, "binding_energy_eV": {"r²SCAN": 534.61, "HSE06": 534.56, "PBEsol": 534.7}, "shifts": [{"from": "the substrate's own line", "eV": {"r²SCAN": 1.34, "HSE06": 1.44, "PBEsol": 1.18}, "initial-state_part_in_r²SCAN_eV": 0.55, "final-state_part_in_r²SCAN_eV": 0.79}, {"from": "free Hacac's O bonded to C", "eV": {"r²SCAN": -2.6, "HSE06": -2.63, "PBEsol": -2.62}, "initial-state_part_in_r²SCAN_eV": -1.1, "final-state_part_in_r²SCAN_eV": -1.5}], "in_r²SCAN": {"bader_charge_without_and_with_the_hole_e": [-1.24, -0.74], "species'_gain_of_bader_electrons_with_the_hole": 0.26, "correction_for_the_hole's_images_already_included_eV": 3.15}}, {"line": "C 1s", "atom": "C5", "which_is": "C in Hacac, bonded to O and 2 C", "atoms_like_it_with_itself": 1, "bond_lengths_ang": {"O": [1.28], "C": [1.42, 1.5]}, "height_over_the_clean_face's_outermost_heavy_atom_ang": 1.2, "doubt": "Its energy was slow to settle, probably as electrons drifted into a level that the hole pulls down. So every functional's value may include some or all of that transfer, and a measured line may be split, or lie higher. ", "binding_energy_eV": {"r²SCAN": 289.87, "HSE06": 290.17, "PBEsol": 289.85}, "shifts": [{"from": "free Hacac's C bonded to O and 2 C (the one at 292.87 eV in r²SCAN, 1.25, 1.43 and 1.50 Å from its heavy neighbours)", "eV": {"r²SCAN": -3.0, "HSE06": -2.91, "PBEsol": -2.99}, "initial-state_part_in_r²SCAN_eV": -1.14, "final-state_part_in_r²SCAN_eV": -1.86}], "in_r²SCAN": {"bader_charge_without_and_with_the_hole_e": [0.7, -0.4], "species'_gain_of_bader_electrons_with_the_hole": 0.37, "correction_for_the_hole's_images_already_included_eV": 3.09}}, {"line": "C 1s", "atom": "C6", "which_is": "C in Hacac, bonded to 3 H and C", "atoms_like_it_with_itself": 1, "bond_lengths_ang": {"H": [1.09, 1.09, 1.09], "C": [1.53]}, "height_over_the_clean_face's_outermost_heavy_atom_ang": 2.7, "binding_energy_eV": {"r²SCAN": 288.08, "HSE06": 288.08, "PBEsol": 288.12}, "shifts": [{"from": "free Hacac's C bonded to 3 H and C (the one at 291.21 eV in r²SCAN, 1.49 Å from its heavy neighbour)", "eV": {"r²SCAN": -3.13, "HSE06": -3.16, "PBEsol": -3.08}, "initial-state_part_in_r²SCAN_eV": -1.87, "final-state_part_in_r²SCAN_eV": -1.26}], "in_r²SCAN": {"bader_charge_without_and_with_the_hole_e": [0.04, -1.08], "species'_gain_of_bader_electrons_with_the_hole": 0.23, "correction_for_the_hole's_images_already_included_eV": 3.49}}, {"line": "C 1s", "atom": "C7", "which_is": "C in Hacac, bonded to 3 H and C", "atoms_like_it_with_itself": 1, "bond_lengths_ang": {"H": [1.09, 1.09, 1.09], "C": [1.5]}, "height_over_the_clean_face's_outermost_heavy_atom_ang": 1.7, "binding_energy_eV": {"r²SCAN": 288.43, "HSE06": 288.49, "PBEsol": 288.4}, "shifts": [{"from": "free Hacac's C bonded to 3 H and C (the one at 290.88 eV in r²SCAN, 1.50 Å from its heavy neighbour)", "eV": {"r²SCAN": -2.44, "HSE06": -2.45, "PBEsol": -2.48}, "initial-state_part_in_r²SCAN_eV": -1.1, "final-state_part_in_r²SCAN_eV": -1.34}], "in_r²SCAN": {"bader_charge_without_and_with_the_hole_e": [-0.03, -1.15], "species'_gain_of_bader_electrons_with_the_hole": 0.19, "correction_for_the_hole's_images_already_included_eV": 3.28}}, {"line": "Zn 2p3/2", "atom": "Zn8", "which_is": "surface Zn bonded to 3 O, and to O of the species", "atoms_like_it_with_itself": 1, "bond_lengths_ang": {"O": [1.94, 1.97, 1.97], "species O": [2.08]}, "height_over_the_clean_face's_outermost_heavy_atom_ang": -1.4, "binding_energy_eV": {"r²SCAN": 1024.47, "HSE06": 1024.51, "PBEsol": 1024.44}, "shifts": [{"from": "the substrate's own line", "eV": {"r²SCAN": 0.4, "HSE06": 0.45, "PBEsol": 0.35}, "initial-state_part_in_r²SCAN_eV": 0.24, "final-state_part_in_r²SCAN_eV": 0.16}], "in_r²SCAN": {"bader_charge_without_and_with_the_hole_e": [1.28, 1.87], "correction_for_the_hole's_images_already_included_eV": 2.89}}, {"line": "O 1s", "atom": "O9", "which_is": "surface O bonded to Zn, and to C of the species", "atoms_like_it_with_itself": 1, "bond_lengths_ang": {"Zn": [1.97], "species C": [1.36]}, "hydrogen_bonds": ["accepted from O, 1.53 Å from the H"], "height_over_the_clean_face's_outermost_heavy_atom_ang": 0.6, "binding_energy_eV": {"r²SCAN": 534.14, "HSE06": 534.04, "PBEsol": 534.29}, "shifts": [{"from": "the substrate's own line", "eV": {"r²SCAN": 0.86, "HSE06": 0.93, "PBEsol": 0.77}, "initial-state_part_in_r²SCAN_eV": -0.15, "final-state_part_in_r²SCAN_eV": 1.01}], "in_r²SCAN": {"bader_charge_without_and_with_the_hole_e": [-1.26, -0.74], "correction_for_the_hole's_images_already_included_eV": 3.12}}, {"line": "O 1s", "atom": "O10", "which_is": "surface O bonded to 2 H and Zn", "atoms_like_it_with_itself": 1, "bond_lengths_ang": {"H": [0.96, 1.03], "Zn": [2.09]}, "hydrogen_bonds": ["donated to O, 1.53 Å from the H"], "height_over_the_clean_face's_outermost_heavy_atom_ang": 0.6, "binding_energy_eV": {"r²SCAN": 536.45, "HSE06": 536.43, "PBEsol": 536.37}, "shifts": [{"from": "the substrate's own line", "eV": {"r²SCAN": 3.17, "HSE06": 3.31, "PBEsol": 2.84}, "initial-state_part_in_r²SCAN_eV": 1.41, "final-state_part_in_r²SCAN_eV": 1.76}], "in_r²SCAN": {"bader_charge_without_and_with_the_hole_e": [-1.33, null], "correction_for_the_hole's_images_already_included_eV": 3.06}}, {"line": "Zn 2p3/2", "atom": "Zn11", "which_is": "surface Zn bonded to 3 O, and to C of the species", "atoms_like_it_with_itself": 1, "bond_lengths_ang": {"O": [1.96, 2.0, 2.01], "species C": [2.13]}, "height_over_the_clean_face's_outermost_heavy_atom_ang": -1.2, "binding_energy_eV": {"r²SCAN": 1024.35, "HSE06": 1024.36, "PBEsol": 1024.35}, "shifts": [{"from": "the substrate's own line", "eV": {"r²SCAN": 0.28, "HSE06": 0.3, "PBEsol": 0.26}, "initial-state_part_in_r²SCAN_eV": 0.5, "final-state_part_in_r²SCAN_eV": -0.22}], "in_r²SCAN": {"bader_charge_without_and_with_the_hole_e": [1.18, 1.72], "correction_for_the_hole's_images_already_included_eV": 2.94}}], "agreement_of_the_functionals": {"shifts_whose_sign_they_agree_on": 13, "shifts_whose_sign_they_disagree_on": 0, "their_mean_span": "0.14 eV, or 6% of the shifts' mean size"}, "clean_face's_top_atoms'_binding_energies_in_r²SCAN_eV": ["O bonded to H and 3 Zn, 0.0 Å deep: 534.63", "Zn bonded to 5 O, 1.1 Å deep: 1024.53", "Zn bonded to 4 O, 1.4 Å deep: 1024.38", "O bonded to 4 Zn, 1.7 Å deep: 533.29", "O bonded to 4 Zn, 2.1 Å deep: 533.06"], "structure": {"about": "In Å, with z along the outward normal. The atoms with lines are numbered, and the rest of the species and the slab's nearest atoms follow.", "cell_ang": [[11.174, 0.0, 0.0], [-5.587, 9.677, 0.0], [0.0, 0.0, 24.0]], "atoms": ["O1 0.00 0.00 0.00", "C2 0.18 -2.41 0.29", "C3 -0.73 -1.19 0.52", "O4 2.21 -1.19 0.42", "C5 1.56 -2.28 0.57", "C6 -0.90 -0.93 2.02", "C7 2.32 -3.46 1.10", "Zn8 0.33 0.49 -2.00", "O9 -1.96 -1.30 -0.05", "O10 -2.72 -3.74 -0.05", "Zn11 0.35 -2.74 -1.80", "H 2.18 -3.48 2.19", "H 3.38 -3.35 0.89", "H 1.94 -4.41 0.71", "H -0.26 -3.32 0.68", "H -1.51 -0.04 2.15", "H -1.40 -1.78 2.48", "H 0.07 -0.78 2.51", "H 0.96 -0.22 0.23", "H -3.65 -3.81 0.23", "H -2.45 -2.74 0.04", "O -1.50 0.48 -2.64", "O -1.43 -2.73 -2.61", "O 1.34 -1.14 -2.48", "O 1.31 2.16 -2.35", "Zn -2.39 -1.11 -1.96", "H -0.80 1.81 0.04", "O 1.28 -4.45 -2.32", "H 4.67 -4.76 0.20", "Zn -2.52 -4.25 -2.06", "O 4.83 -4.33 -0.65", "Zn 3.22 -1.08 -1.84", "H 4.72 -1.06 0.28", "O -1.12 2.58 -0.45", "O 4.96 -1.08 -0.65", "O -4.40 -4.34 -2.49", "Zn 3.24 -4.36 -2.01", "Zn 1.30 2.12 -4.38", "O 0.40 0.50 -5.09", "Zn 1.32 -1.14 -4.45", "Zn -2.35 2.11 -1.91", "Zn -1.52 0.48 -4.59", "Zn 1.29 -4.38 -4.37"]}, "run_times": ["the ground state of a slab in VASP, in PBEsol and then r²SCAN and then HSE06, with its answer to a field (129 atoms): 1,871 s on 16 vCPUs (Intel Xeon).", "a core hole of a slab in VASP, in PBEsol and then r²SCAN and then HSE06, 11 runs (129 atoms): 1,045 to 2,231 s each on 16 vCPUs (AMD EPYC, Intel Xeon)."]}